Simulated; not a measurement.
{"title": "Co-reactant's ligand exchange, on β-Si₃N₄(0001) with 6.0 NH₂ and 6.0 NH per nm²: first Ti(NMe₂)₄ binds at N–H and loses NMe₂ as HNMe₂; and in this step N₂H₄ replaces the grafted group's NMe₂ with NHNH₂, releasing HNMe₂", "sort": "co-reactant's ligand exchange", "process": "Steps of this sort occur in a co-reactant's half-cycle of atomic layer deposition. These molecules and this surface are one of many combinations that were calculated for comparison, and need not be a working process.", "equation": "N–Ti(NMe₂)₃* + N₂H₄ → N–Ti(NMe₂)₂(NHNH₂)* + HNMe₂", "notation": "A star marks what is bound to the surface. The atoms before a grafted atom count the surface's hydrogens that its ligands have taken, and it may be bonded to more. NMe₂ is dimethylamido.", "surface": "β-Si₃N₄(0001) with 6.0 NH₂ and 6.0 NH per nm², carrying the product of N–H* + Ti(NMe₂)₄ → N–Ti(NMe₂)₃* + HNMe₂. Its Ti atom is bonded to one NH of the face's own", "molecules": ["Ti(NMe₂)₄, tetrakis(dimethylamido)titanium (TDMAT)", "N₂H₄, hydrazine", "HNMe₂, dimethylamine"], "series": [{"series": "on several surfaces: first Ti(NMe₂)₄ binds at X–H and loses NMe₂ as HNMe₂; and in this step N₂H₄ replaces the grafted group's NMe₂ with NHNH₂, releasing HNMe₂", "what_changes": "the surface", "here": "β-Si₃N₄(0001) with 6.0 NH₂ and 6.0 NH per nm²"}, {"series": "on β-Si₃N₄(0001) with 6.0 NH₂ and 6.0 NH per nm²: first M(NMe₂)₄ binds at N–H and loses NMe₂ as HNMe₂; and in this step N₂H₄ replaces the grafted group's NMe₂ with NHNH₂, releasing HNMe₂", "what_changes": "the central atom M", "here": "Ti"}, {"series": "on β-Si₃N₄(0001) with 6.0 NH₂ and 6.0 NH per nm²: first TiL₄ binds at N–H and loses L as HL; and in this step N₂H₄ replaces the grafted group's L with NHNH₂, releasing HL", "what_changes": "the ligand L", "here": "NMe₂"}, {"series": "on β-Si₃N₄(0001) with 6.0 NH₂ and 6.0 NH per nm²: first Ti(NMe₂)₄ binds at N–H and loses NMe₂ as HNMe₂; and in this step HY replaces the grafted group's NMe₂ with Y, releasing HNMe₂", "what_changes": "the molecule HY", "here": "N₂H₄"}], "method": {"slab": "The slab was cut from the bulk crystal, with five atomic planes. Its lowest layers are held at the bulk's places, and their cut bonds are capped with H. Its top was annealed with the learned potential PET-MAD-S 1.6, and r²SCAN+rVV10 then chose among several forms. The cell has r²SCAN+rVV10's own lattice constants. The crystal's own narrow channels run straight through the slab, to its held back. For this record DFT relaxed all but the 60 held atoms of the slab's 186 (TiSi₄₅C₆H₆₂N₇₂), in a periodic cell of 13.16 by 13.16 Å at 120° (1.50 nm²) that is 27.5 Å high. Any DFT that went into making the slab beforehand, as for its lattice constants, was done in our DFT code, another plane-wave PAW code.", "dft": "Plane-wave PAW DFT in VASP 6.6.1, with a cutoff of 500 eV, the Γ point alone, Gaussian smearing of 0.01 eV and a dipole correction. Each gas is one molecule in a box, at the same cutoff. The PAW datasets are VASP's C_GW_new, H_GW, N_GW_new, Si and Ti_sv_GW, whose projectors are applied in real space on slabs. Structures were converged on r²SCAN+rVV10's own forces, to 0.03 eV/Å unless a doubt says otherwise, by our optimiser, in which a learned potential only chooses the next point. Each energy is then a single point from a fresh start, with its total moment held at a whole number. Where a closed shell on a slab had orbitals that polarise easily, or a narrow gap, a start with opposed moments was tried too, and a triplet if that won, if the gap was narrow or, in r²SCAN+rVV10, if one atom had filled and empty levels close together. A molecule with a small gap was tried at other total moments. Other methods began from r²SCAN+rVV10's moments, and on a slab kept an open shell's total. The lowest state is given, and that search can miss a lower one. The values in HSE06-D3(BJ), rev-vdW-DF2 and RPBE are such single points on r²SCAN+rVV10's structures, and not those methods' own minima or saddles. RPBE has no dispersion term, so can put a state that dispersion binds, as it does a large adsorbed molecule, far too high. Short launches in RPBE start each run, seed its spins, and print the charges of r²SCAN+rVV10's orbitals, which they then hold still. Their energies and forces, of which VASP can warn, aren't used.", "search": "Paths were searched with the potential PET-MAD (PET-MAD-S 1.6, learned from r²SCAN without spin), with D3(BJ) added. From 12 choices of reacting atoms it relaxed 216 poses with the bonds half made, tried to climb from 32 of them to saddles, and drove the bonds from 20 other starts, and found 39 paths, repeats included. The choices were of these sorts: at the grafted Ti, with the molecule's hydrogen going straight to the NMe₂; at the grafted Ti, with the molecule's proton passed on by an NH₂ bonded to one Si; at the grafted Ti, with the molecule's proton passed on by an NH bonded to two Si; at the grafted Ti, with the molecule's proton passed on by an NH bonded to one Si and one Ti. A second learned potential made 178 further searches for saddles and relaxed 200 poses of the adsorbed gas. The path that is given began as the second potential's proposal. 9 of the lowest paths were then tried in DFT. The record gives one that runs downhill from the gas if there is one, and otherwise the lowest, preferring those without side reactions. Each saddle has a negative curvature in DFT, and was followed down on both sides. A lower path, or another reaction altogether, may exist. Any barrier between the gas and the path's start wasn't searched for in DFT.", "clusters": "A value “on a cluster” is the slab's in HSE06-D3(BJ), plus the named method's less HSE06-D3(BJ)'s on C2H16N6Ti, which is cut from each structure around the reacting atoms, with H on its 5 cut bonds. A gas is its own cluster. Those runs are PySCF's, all-electron and scalar-relativistic (X2C), with density fitting and no counterpoise correction. The functionals are in x2c-TZVPPall with added diffuse functions, and the VV10 and rVV10 terms are evaluated on densities that were converged without them. CCSD(T) is on restricted Hartree–Fock orbitals in x2c-TZVPPall, with a frozen core, and without the empty natural orbitals that MP2 and HSE06 hardly fill. MP2 adds those orbitals and the step to x2c-QZVPPall with diffuse functions, without extrapolating. Whatever the cluster leaves out, such as most of a molecule's binding by dispersion, stays the hybrid's. As a test of the cut, the change from r²SCAN+rVV10 to HSE06-D3(BJ) in the barrier differs by 0.01 eV between cluster and slab, or 1% of that value. In six other cases, ωB97M-V's values on a cluster lay a mean 0.07 eV (6%) from its values on the whole slab in our DFT code, mostly binding more, and 0.19 eV (25%) for one adsorption.", "zero_point_terms": "They are harmonic, from the vibrations of 20 atoms at and around the reacting bonds, with all the others held. Each is for r²SCAN+rVV10's own states, and needn't suit a method whose value is between others. DFT's are from central differences of 0.03 Å, which soften the turning of an X–H, so that a free H₂'s or HF's reads up to about 200i cm⁻¹. "}, "known_errors": ["This sort of step missed our check against measurements. Against 4 measured apparent activation energies, of silanes with silica's OH and of water with Al–CH₃, with zero-point terms added, r²SCAN+rVV10 was off by 0.27 eV on average (31% of their mean size), and too low in 2. On the same structures the error was 0.26 eV (30%) in HSE06-D3(BJ), 0.28 eV (33%) in rev-vdW-DF2, 0.48 eV (56%) in RPBE. Of 5 differences over 0.3 eV between those cases, r²SCAN+rVV10 had the right sign in 3, and was off by 0.45 eV (55%) on average. One reference was measured in supercritical CO₂, and one is our slope through two measured rates. No barrier of a metal precursor, or on a nitride, was checked. As a rough test of energies, one molecule's ligand exchanges in r²SCAN+rVV10 released this share of a whole cycle's measured heat, which includes the film's condensation: 72% for Al₂O₃. These checks, and any counts of repeated searches, are from calculations in our DFT code, another code. On our DFT code's structures for 81 cases, VASP's barriers and energies differed from that code's by a mean 0.016 eV in r²SCAN+rVV10 (1.4% of their mean size), by 0.009 eV or less in HSE06-D3(BJ) and RPBE (under 1%), and by 0.031 eV in rev-vdW-DF2 (3%). In the 38 quickest of 64 cases that were repeated whole, r²SCAN+rVV10's values differed by a median 0.013 eV (1%). But three of those searches ended with another path or site, and had values up to fourfold, or 1.5 eV, apart.", "In 97 random steps of this kind, searched with one potential, a second search with twice the tries found a path more than 0.1 eV lower, or one with no barrier, in 16, where barriers averaged 0.9 eV. Three slower ones hadn't ended, and neither search can find a mechanism that wasn't among its routes.", "In our DFT code, a finer k-mesh moved barriers and reaction energies by under 0.01 eV on average (under 1%), and by 0.17 eV at most.", "Energies are electronic ones, extrapolated to no smearing, with no zero-point, thermal or entropy terms and no spin–orbit coupling. They hold for this slab and coverage, and the slab's size wasn't varied for this case."], "reacting_bonds": {"site_and_mechanism": "at the grafted Ti, with the molecule's hydrogen going straight to the NMe₂", "bonds_to_form": ["H189–N179", "Ti159–N187"], "bonds_to_break": ["N187–H189"], "bonds_free_to_break_or_stay": ["Ti159–N179"]}, "outcome": "One saddle was found on the path.", "values": [{"quantity": "barrier", "definition": "The energy of the saddle less that of the adsorbed complex. The path itself starts 0.13 eV above the latter, and no barrier between those two was calculated.", "eV": {"r²SCAN+rVV10": 1.0, "CCSD(T) on a cluster": 1.12, "HSE06-D3(BJ)": 0.96, "rev-vdW-DF2": 0.91, "RPBE": 0.76, "ωB97M-V on a cluster": 1.1}, "agreement": "The slab's 3 methods with dispersion span 0.09 eV, or 9% of r²SCAN+rVV10's value.", "zero_point_term_to_add_eV": {"r²SCAN+rVV10": -0.16}}, {"quantity": "saddle's energy from the gas", "definition": "The energy of the saddle less that of the reactants apart. It's negative where the saddle lies below the gas's level.", "eV": {"r²SCAN+rVV10": 0.29, "CCSD(T) on a cluster": 0.45, "HSE06-D3(BJ)": 0.39, "rev-vdW-DF2": 0.31, "RPBE": 1.04, "ωB97M-V on a cluster": 0.49}, "agreement": "The slab's 3 methods with dispersion agree on the sign, and span 0.10 eV, or 34% of r²SCAN+rVV10's value. RPBE, without dispersion, has the same sign as r²SCAN+rVV10.", "zero_point_term_to_add_eV": {"r²SCAN+rVV10": -0.08}}, {"quantity": "reverse barrier", "definition": "The energy of the saddle less that of the path's end.", "eV": {"r²SCAN+rVV10": 0.3, "CCSD(T) on a cluster": 0.42, "HSE06-D3(BJ)": 0.28, "rev-vdW-DF2": 0.26, "RPBE": 0.24, "ωB97M-V on a cluster": 0.41}, "agreement": "The slab's 3 methods with dispersion span 0.04 eV, or 13% of r²SCAN+rVV10's value.", "zero_point_term_to_add_eV": {"r²SCAN+rVV10": -0.15}}, {"quantity": "largest rise", "definition": "Each method's own largest rise from one state to a later one, between the reactants and the products, among the states that it calculated. In r²SCAN+rVV10 it's from the adsorbed complex to the saddle.", "eV": {"r²SCAN+rVV10": 1.0, "CCSD(T) on a cluster": 1.12, "HSE06-D3(BJ)": 0.96, "rev-vdW-DF2": 0.91, "RPBE": 1.04, "ωB97M-V on a cluster": 1.1}, "agreement": "The slab's 3 methods with dispersion span 0.09 eV, or 9% of r²SCAN+rVV10's value.", "zero_point_term_to_add_eV": {"r²SCAN+rVV10": -0.16}}, {"quantity": "adsorption energy", "definition": "The energy of the adsorbed complex less that of the reactants apart. It's negative where the gas binds, before it reacts. Only places near the reacting sites were searched.", "eV": {"r²SCAN+rVV10": -0.71, "CCSD(T) on a cluster": -0.68, "HSE06-D3(BJ)": -0.57, "rev-vdW-DF2": -0.6, "RPBE": 0.29, "ωB97M-V on a cluster": -0.61}, "agreement": "The slab's 3 methods with dispersion agree on the sign, and span 0.14 eV, or 20% of r²SCAN+rVV10's value. RPBE, without dispersion, has the opposite sign to r²SCAN+rVV10.", "zero_point_term_to_add_eV": {"r²SCAN+rVV10": 0.08}}, {"quantity": "reaction energy", "definition": "The energy of the products apart less that of the reactants apart. It's negative where the step releases energy. The surface after was relaxed from this path's end, and may not be in its lowest form.", "eV": {"r²SCAN+rVV10": -0.01, "CCSD(T) on a cluster": 0.0, "HSE06-D3(BJ)": -0.05, "rev-vdW-DF2": -0.06, "RPBE": -0.42, "ωB97M-V on a cluster": -0.05}, "agreement": "The slab's 3 methods with dispersion agree on the sign, and span 0.05 eV.", "zero_point_term_to_add_eV": {"r²SCAN+rVV10": -0.03}}, {"quantity": "reaction energy to the lowest product found", "definition": "The same equation's energy, to the lowest product of a separate search over sites and conformers, which a learned potential proposed and DFT relaxed. No path to that product was calculated. This case's series take this value. Its route or site, before it relaxed: at the grafted Ti, with the molecule's proton passed on by an NH bonded to two Si. In it N101 is bonded to H189, Si65 and Si89; Ti159 is bonded to N170, N179, N134, N187 and N188; N187 is bonded to H190, N188 and Ti159; H189 is bonded to N101.", "eV": {"r²SCAN+rVV10": -0.37, "HSE06-D3(BJ)": -0.37, "rev-vdW-DF2": -0.36, "RPBE": -0.51}, "agreement": "The slab's 3 methods with dispersion agree on the sign, and span 0.01 eV, or 3% of r²SCAN+rVV10's value. RPBE, without dispersion, has the same sign as r²SCAN+rVV10."}, {"quantity": "reaction energy before anything leaves", "definition": "The energy of the path's end less that of the reactants apart.", "eV": {"r²SCAN+rVV10": -0.02, "CCSD(T) on a cluster": 0.03, "HSE06-D3(BJ)": 0.11, "rev-vdW-DF2": 0.05, "RPBE": 0.8, "ωB97M-V on a cluster": 0.08}, "agreement": "The slab's 3 methods with dispersion lie on both sides of zero, and span 0.13 eV.", "zero_point_term_to_add_eV": {"r²SCAN+rVV10": 0.07}}, {"quantity": "desorption energy of what leaves", "definition": "The energy of the products apart less that of the path's end. It includes the surface's relaxation afterwards, and no barrier to it was searched for.", "eV": {"r²SCAN+rVV10": 0.01, "CCSD(T) on a cluster": -0.03, "HSE06-D3(BJ)": -0.16, "rev-vdW-DF2": -0.11, "RPBE": -1.22, "ωB97M-V on a cluster": -0.14}, "agreement": "The slab's 3 methods with dispersion lie on both sides of zero, and span 0.17 eV.", "zero_point_term_to_add_eV": {"r²SCAN+rVV10": -0.1}}], "rate_constants": {"about": "log₁₀ of rates in s⁻¹ over one saddle at one site, by harmonic transition-state theory. Each takes its method's energies, and r²SCAN+rVV10's quantum vibrations of the atoms that the zero-point terms cover, with those under 50 cm⁻¹ raised to that. The spread is that of the methods with dispersion. It isn't the whole error, since tunnelling, other paths, anharmonic motion and the other atoms' entropy are left out. None is given where a barrier is too low for the theory, or from a molecule that the method binds by under 3kT. They haven't been checked against measurements, and aren't rates of growth or etching.", "tables": [{"of": "From the gas over the saddle. It's for a free site and an ideal gas at 1 Torr, and holds while adsorbed molecules mostly desorb again. None is given where they would mostly fill the site.", "rates": [{"celsius": 100, "log10_per_second": {"r²SCAN+rVV10": -1.3, "CCSD(T) on a cluster": -3.4, "HSE06-D3(BJ)": -2.7, "rev-vdW-DF2": -1.6, "RPBE": -11.5, "ωB97M-V on a cluster": -4.0}, "spread_in_decades": 2.7}, {"celsius": 200, "log10_per_second": {"r²SCAN+rVV10": -0.6, "CCSD(T) on a cluster": -2.3, "HSE06-D3(BJ)": -1.8, "rev-vdW-DF2": -0.9, "RPBE": -8.7, "ωB97M-V on a cluster": -2.8}, "spread_in_decades": 2.2}, {"celsius": 300, "log10_per_second": {"r²SCAN+rVV10": -0.1, "CCSD(T) on a cluster": -1.5, "HSE06-D3(BJ)": -1.1, "rev-vdW-DF2": -0.4, "RPBE": -6.8, "ωB97M-V on a cluster": -1.9}, "spread_in_decades": 1.8}, {"celsius": 400, "log10_per_second": {"r²SCAN+rVV10": 0.2, "CCSD(T) on a cluster": -1.0, "HSE06-D3(BJ)": -0.6, "rev-vdW-DF2": 0.0, "RPBE": -5.4, "ωB97M-V on a cluster": -1.3}, "spread_in_decades": 1.5}]}, {"of": "From the adsorbed complex over the saddle. The molecule can desorb instead, so this doesn't rank gases by how readily they react.", "rates": [{"celsius": 100, "log10_per_second": {"r²SCAN+rVV10": 1.4, "CCSD(T) on a cluster": -0.3, "HSE06-D3(BJ)": 1.9, "rev-vdW-DF2": 2.5, "RPBE": null, "ωB97M-V on a cluster": 0.1}, "spread_in_decades": 2.8}, {"celsius": 200, "log10_per_second": {"r²SCAN+rVV10": 3.9, "CCSD(T) on a cluster": 2.5, "HSE06-D3(BJ)": 4.3, "rev-vdW-DF2": 4.8, "RPBE": null, "ωB97M-V on a cluster": 2.8}, "spread_in_decades": 2.3}, {"celsius": 300, "log10_per_second": {"r²SCAN+rVV10": 5.5, "CCSD(T) on a cluster": 4.4, "HSE06-D3(BJ)": 5.8, "rev-vdW-DF2": 6.2, "RPBE": null, "ωB97M-V on a cluster": 4.6}, "spread_in_decades": 1.8}, {"celsius": 400, "log10_per_second": {"r²SCAN+rVV10": 6.6, "CCSD(T) on a cluster": 5.7, "HSE06-D3(BJ)": 6.9, "rev-vdW-DF2": 7.3, "RPBE": null, "ωB97M-V on a cluster": 5.9}, "spread_in_decades": 1.6}]}]}, "notes": ["HSE06-D3(BJ)'s exact exchange is on VASP's coarser grid (PRECFOCK = Fast). "], "states": {"about": "All of these are r²SCAN+rVV10's, unless a key names another method. An atom's number is its place in the cell, and a bonded neighbour is any atom within about 1.3 times the sum of the covalent radii, which at a saddle can be a mere contact. Energies count from the surface before the step, with any arriving gas far away. An imaginary wavenumber is from DFT's curvature along a direction that the optimiser's model gave, so its size is roughly a lower limit. Stiff vibrations are the harmonic ones above 1300 cm⁻¹, of the atoms around the reacting bonds alone. A slab's gap and edges are those of the whole thin slab at its k-points, surface states and underside included, so they aren't the material's own. Where a molecule has no bound empty level, its LUMO is a state of its box. The dipole is the whole cell's, and is positive where its positive end is on top. Bader's charges are from VASP's smooth valence density, in basins that critic2 found, and in tests lay up to 0.23 e from those of our DFT code (about 6% of Si's, and 10% of H's). ", "in_order": [{"state": "the surface before the step", "is": "a minimum", "lengths_Å": {"Ti159–N179": 1.9}, "bonded_neighbours_Å": {"Ti159": "N179 1.90, N170 1.91, N134 1.93, N161 1.95", "N179": "C178 1.44, C180 1.46, Ti159 1.90"}, "bader_charges_e": {"Ti159": 2.06, "N179": -1.25}, "gap_eV": {"r²SCAN+rVV10": 2.84, "HSE06-D3(BJ)": 3.93}, "band_edges_from_the_vacuum_eV": {"r²SCAN+rVV10": {"highest_filled": -4.21, "lowest_empty": -1.38}, "HSE06-D3(BJ)": {"highest_filled": -4.83, "lowest_empty": -0.89}}, "dipole_e_Å": 0.78}, {"state": "the arriving gas", "is": "a molecule of N₂H₄", "lengths_Å": {"N187–H189": 1.02}, "stiff_vibrations_per_cm": [1328, 1666, 1680, 3418, 3430, 3524, 3530], "bonded_neighbours_Å": {"N187": "H190 1.01, H189 1.02, N188 1.43", "H189": "N187 1.02"}, "bader_charges_e": {"N187": -0.81, "H189": 0.4}, "homo_lumo_gap_eV": {"r²SCAN+rVV10": 5.76, "HSE06-D3(BJ)": 6.31}}, {"state": "the adsorbed complex", "is": "a minimum off the path, the lowest that was found with the gas whole, which may lie at another site", "energy_eV": -0.71, "lengths_Å": {"N187–H189": 1.02, "N187–Ti159": 2.38, "H189–N152": 2.17}, "bonded_neighbours_Å": {"N152": "H158 1.01, H155 1.01, Si93 1.74", "Ti159": "N179 1.94, N161 1.95, N170 1.96, N134 1.98, N187 2.38", "N187": "H189 1.02, H190 1.03, N188 1.45, Ti159 2.38", "H189": "N187 1.02"}, "bader_charges_e": {"N152": -1.65, "Ti159": 2.1, "N187": -0.87, "H189": 0.45, "sum over the atoms from the gas": 0.01}, "gap_eV": {"r²SCAN+rVV10": 2.92, "HSE06-D3(BJ)": 4.0}, "dipole_e_Å": 0.52}, {"state": "the path's start", "is": "a minimum", "energy_eV": -0.58, "lengths_Å": {"H189–N179": 2.81, "Ti159–N187": 2.36, "N187–H189": 1.02, "Ti159–N179": 1.95}}, {"state": "the saddle", "is": "a saddle", "energy_eV": 0.29, "lengths_Å": {"H189–N179": 1.26, "Ti159–N187": 2.22, "N187–H189": 1.32, "Ti159–N179": 2.19}, "angles_deg": {"N187–H189–N179": 147, "Ti159–N179–H189": 74, "H189–N187–Ti159": 72, "N179–Ti159–N187": 68}, "imaginary_wavenumber_per_cm": 1110, "bonded_neighbours_Å": {"Ti159": "N170 1.91, N134 1.92, N161 1.99, N179 2.19, N187 2.22", "N179": "H189 1.26, C178 1.45, C180 1.45, Ti159 2.19", "N187": "H190 1.02, H189 1.32, N188 1.44, Ti159 2.22", "H189": "N179 1.26, N187 1.32"}, "bader_charges_e": {"Ti159": 2.1, "N179": -1.25, "N187": -0.96, "H189": 0.49}, "gap_eV": {"r²SCAN+rVV10": 2.45, "HSE06-D3(BJ)": 3.58}, "dipole_e_Å": 0.87}, {"state": "the path's end", "is": "a minimum", "energy_eV": -0.02, "lengths_Å": {"H189–N179": 1.02, "Ti159–N187": 2.04, "N187–H189": 2.05, "Ti159–N179": 2.42}, "bonded_neighbours_Å": {"Ti159": "N170 1.91, N134 1.91, N161 2.02, N187 2.04, N179 2.42", "N179": "H189 1.02, C180 1.47, C178 1.48, Ti159 2.42", "N187": "H190 1.02, N188 1.44, Ti159 2.04", "H189": "N179 1.02"}, "bader_charges_e": {"Ti159": 2.09, "N179": -1.18, "N187": -0.93, "H189": 0.45}, "gap_eV": {"r²SCAN+rVV10": 2.77, "HSE06-D3(BJ)": 3.78}, "dipole_e_Å": 0.87}, {"state": "the surface after the step", "is": "a minimum", "lengths_Å": {"Ti159–N187": 1.91}, "stiff_vibrations_per_cm": [1353, 1653, 3177, 3403, 3475, 3480], "bonded_neighbours_Å": {"Ti159": "N134 1.89, N187 1.91, N170 1.92, N161 1.93", "N187": "H190 1.01, N188 1.43, Ti159 1.91"}, "bader_charges_e": {"Ti159": 2.06, "N187": -0.92}, "gap_eV": {"r²SCAN+rVV10": 2.93, "HSE06-D3(BJ)": 3.96}, "band_edges_from_the_vacuum_eV": {"r²SCAN+rVV10": {"highest_filled": -4.31, "lowest_empty": -1.38}, "HSE06-D3(BJ)": {"highest_filled": -4.9, "lowest_empty": -0.94}}, "dipole_e_Å": 0.7}, {"state": "the leaving gas", "is": "a molecule of C₂H₇N", "lengths_Å": {"H189–N179": 1.01}, "bonded_neighbours_Å": {"N179": "H189 1.01, C178 1.45, C180 1.45", "H189": "N179 1.01"}, "bader_charges_e": {"N179": -1.14, "H189": 0.39}, "homo_lumo_gap_eV": {"r²SCAN+rVV10": 5.13, "HSE06-D3(BJ)": 5.61}}]}, "structures": {"about": "Positions in Å of the reacting groups and the atoms that hold them, with the vacuum along +z. The slab is periodic in its plane, so two bonded atoms may be printed a cell apart. The minima and saddles are r²SCAN+rVV10's.", "the path's start": "N134 2.02 9.01 14.51; Ti159 2.04 9.29 16.47; N161 3.37 10.71 16.87; N170 2.97 7.97 17.51; C178 -0.67 10.49 16.88; N179 0.63 10.21 17.43; C180 0.67 10.50 18.84; H181 -0.67 10.43 15.79; H182 -1.45 9.80 17.26; H183 -1.01 11.51 17.12; H184 1.65 10.29 19.26; H185 0.43 11.56 19.05; H186 -0.07 9.90 19.41; N187 0.39 7.61 16.33; N188 0.04 7.08 17.62; H189 -0.40 8.09 15.90; H190 0.58 6.81 15.72; H191 -0.97 6.94 17.67; H192 0.28 7.80 18.29", "the saddle": "N134 2.01 9.03 14.51; Ti159 2.08 9.18 16.42; N161 2.77 10.96 17.00; N170 3.53 8.22 17.20; C178 -0.93 10.41 17.04; N179 0.18 9.57 17.45; C180 0.32 9.53 18.89; H181 -0.94 10.57 15.96; H182 -1.90 9.95 17.32; H183 -0.90 11.40 17.52; H184 1.01 8.73 19.18; H185 0.70 10.47 19.30; H186 -0.65 9.31 19.38; N187 0.81 7.37 16.52; N188 1.16 6.14 17.20; H189 0.15 8.36 17.07; H190 0.45 7.10 15.61; H191 0.57 6.04 18.02; H192 2.11 6.25 17.54", "the path's end": "N134 1.96 8.97 14.51; Ti159 2.01 9.05 16.42; N161 2.70 10.84 17.06; N170 3.55 8.14 17.09; C178 -1.15 10.71 16.83; N179 -0.14 9.73 17.28; C180 -0.01 9.76 18.75; H181 -1.14 10.81 15.75; H182 -2.15 10.42 17.16; H183 -0.93 11.69 17.26; H184 0.54 8.88 19.07; H185 0.53 10.66 19.05; H186 -0.99 9.76 19.24; N187 0.94 7.35 16.79; N188 1.46 6.02 17.01; H189 -0.50 8.79 17.07; H190 0.14 7.21 16.16; H191 1.31 5.77 17.98; H192 2.47 6.08 16.89"}, "run_times": ["search for the lowest product with the learned potential PET-MAD and D3(BJ), 2 runs (192 to 196 atoms): 1,046 to 1,886 s each on 16 vCPUs (AMD EPYC).", "first guesses at the step's saddles with the learned potential PET-MAD and D3(BJ), 2 runs (192 to 196 atoms): 716 to 1,939 s each on 16 vCPUs (AMD EPYC, Intel Xeon).", "relaxations with a learned potential, and not DFT, 3 runs (182 to 192 atoms): 54 to 61 s each on one shared H100.", "checks of the proposed structures with the learned potential PET-MAD and D3(BJ), 3 runs (192 to 196 atoms): 99 to 748 s each on 8 vCPUs (AMD EPYC).", "search for the step's paths with the learned potential PET-MAD and D3(BJ) (192 atoms): 16,138 s on 16 vCPUs (AMD EPYC).", "searches for saddles and their ends with a learned potential, and not DFT, 3 runs (192 atoms): 38 to 287 s each on one shared H100.", "single points of a molecule or a capped cluster in HSE06-D3(BJ), ωB97M-V, r²SCAN+rVV10, in a triple-zeta basis, in PySCF, 7 runs (6 to 25 atoms): 22 to 231 s each on 8 vCPUs (AMD EPYC, Intel Xeon).", "CCSD(T) of a molecule or a capped cluster in a triple-zeta basis, with MP2 in a quadruple-zeta one, in PySCF, 4 runs (19 to 25 atoms): 462 to 1,710 s each on 16 vCPUs (AMD EPYC, Intel Xeon).", "CCSD(T) of a molecule or a capped cluster in a triple-zeta basis, with MP2 in a quadruple-zeta one, in PySCF, 3 runs (6 to 15 atoms): 12 to 211 s each on 8 vCPUs (AMD EPYC, Intel Xeon)."]}